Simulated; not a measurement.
{"formula": "Rb5AsS4Cl2", "space_group": "Amm2", "property": "orbital make-up of the electronic states", "method": {"name": "r²SCAN+rVV10, with Löwdin's projections of the states", "program": "our DFT code", "known_error": "In our tests on 61 crystals, our DFT code and VASP agreed within 0.05 eV on a centre and 1 point on a share nine times in ten, but another choice of orbitals often changes a share by 10 to 60% of itself, and typically moves a centre by 0.1 eV, or by 0.3 for an early metal's d and 0.7 for a metal's p."}, "notes": ["Our DFT code projects the states on free atoms' orbitals, made orthogonal by Löwdin's method, and our own script averages over energy, so counts and shares are approximate.", "A shell's centre is the mean energy of the middle 80% of its filled states, over all its element's atoms, and its marks are the means around their 10% and 90% points. Its count includes its share of the bonds, so a formally empty shell has one too.", "Energies are from the valence-band top, and states are counted down to −17 eV. A shell may have gaps between its marks, so its centre is a mean and needn't be a level. Weight in a distant band can pull a mark far out, and the centre too.", "The shares of the highest filled and the lowest empty state are means over any states that are degenerate with them. Those within 0.3 eV can differ, since a flatter band nearby can outweigh that state.", "The rest of the states lies in shells that aren't named, such as most elements' outer s, or in no orbital, as between the atoms. Most metals' empty p shells aren't projected on, so their neighbours' counts and shares take in part of that weight.", "These states are calculated without spin–orbit coupling, which would split Rb 4p.", "The remaining notes are on the crystal's structure and ground state.", "The gap in r²SCAN+rVV10 is typically 20 to 30% too narrow, by our tests."], "values": {"filled_shells": {"Rb 4p": {"electrons_per_atom": 6.0, "centre_eV": -10.19, "lower_mark_eV": -10.4, "upper_mark_eV": -10.0}, "As 4s": {"electrons_per_atom": 1.4, "centre_eV": -12.52, "lower_mark_eV": -14.8, "upper_mark_eV": -7.7}, "As 4p": {"electrons_per_atom": 2.7, "centre_eV": null, "lower_mark_eV": null, "upper_mark_eV": -3.7}, "S 3p": {"electrons_per_atom": 4.9, "centre_eV": -1.31, "lower_mark_eV": null, "upper_mark_eV": -0.2}, "Cl 3p": {"electrons_per_atom": 5.8, "centre_eV": -2.21, "lower_mark_eV": -2.5, "upper_mark_eV": -1.8}}, "shares_within_0.3_eV_of_the_valence_band_top_percent": {"S 3p": 97, "the rest": 3}, "shares_within_0.3_eV_of_the_conduction_band_bottom_percent": {"S 3p": 57, "As 4s": 24, "the rest": 18}, "shares_of_the_highest_filled_state_percent": {"S 3p": 98, "the rest": 2}, "shares_of_the_lowest_empty_state_percent": {"S 3p": 57, "As 4s": 24, "Cl 3p": 1, "the rest": 19}}, "structure": {"cell": {"a": 9.797, "b": 10.742, "c": 7.751}, "sites": [["Rb", "2a", 0, 0, 0], ["Rb", "8f", 0.2604, 0.1902, 0.4889], ["As", "2b", 0.5, 0, 0.9613], ["S", "4c", 0.3182, 0, 0.1237], ["S", "4e", 0.5, 0.1616, 0.7937], ["Cl", "4d", 0, 0.2381, 0.7409]], "relaxed_in": "r²SCAN+rVV10", "starting_structure": "a calculated one from the Alexandria database"}, "ground_state": {"method": "r²SCAN+rVV10", "program": "our DFT code", "energy_above_hull_meV_per_atom": 67, "magnetic_order": "none"}, "notes_on_the_results": {"notes": ["Part of As 4p lies far down, among the s bands, which pull its lower mark down to −11.9 eV, and can pull its centre too, which comes out at −6.26 eV, so neither is given as a value.", "Part of S 3p lies far down, among the s bands, which pull its lower mark down to −4.4 eV, so that isn't given as a value.", "The highest energy at which Rb 4p holds most of the states is −9.91 eV, and the next band begins 2.10 eV above that."]}, "run_times": {"this_property": ["Our DFT code, r²SCAN+rVV10 single point with density of states (12 atoms, 48 k-points, 486-point k-mesh for the density of states): 66 s on 16 vCPUs (Intel Xeon)."]}}